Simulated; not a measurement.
{"formula": "Mg6MnSe8", "space_group": "Fm-3m", "property": "band gap and magnetic moments under pressure", "method": {"name": "r²SCAN, from cells of slightly less and more volume with the shape and atoms relaxed, at 0 K", "program": "dft", "known_error": "In our tests of r²SCAN on nine mostly stiff crystals without moments, the gap's dE/d ln V was on average 1.0 eV from the measured one and its dE/dP 7 meV per GPa, though a soft crystal's error per GPa can be many times that, and those tests say nothing of a magnet's slopes."}, "notes": ["The remaining notes are on the crystal's structure and ground state.", "r²SCAN can choose the wrong magnetic order, or give one to a crystal that really has none."], "caution": "Some of these results are doubtful; see the notes after them.", "values": {"gap_slope_with_pressure_meV_per_GPa": -22.5, "gap_slope_with_log_volume_eV": 1.3, "least_direct_gap_slope_with_log_volume_eV": 0.97, "log_moment_slope_with_log_volume": 0.34, "hydrostatic_bulk_modulus_GPa": 58.1}, "structure": {"cell": {"a": 10.858}, "sites": [["Mg", "24d", 0, 0.25, 0.25], ["Mn", "4a", 0, 0, 0], ["Se", "8c", 0.25, 0.25, 0.25], ["Se", "24e", 0.2344, 0, 0]], "relaxed_in": "r²SCAN", "starting_structure": "a calculated one from the Alexandria database"}, "ground_state": {"method": "r²SCAN", "program": "dft", "energy_above_hull_meV_per_atom": 29, "band_gap_eV": 0.48, "magnetic_order": "antiferromagnetic"}, "notes_on_the_results": {"notes": ["With 2% less and more volume (steps of 0.02 in ln V), and the shape and atoms relaxed, in the same magnetic order, the pressure changes by +1.21 and −1.11 GPa, which is a bulk modulus of 58.1 GPa.", "The r²SCAN gap changes by −26 meV when squeezed and by +26 meV when stretched, so dE/d ln V is 1.30 eV and dE/dP is −22.5 meV per GPa.", "The least direct gap changes by −20 meV when squeezed and by +18 meV when stretched, so its dE/d ln V is 0.97 eV and its dE/dP is −16.7 meV per GPa.", "The integral of the spin density's size, which is 0.30 μB per atom, changes by −0.67% when squeezed and by +0.68% when stretched, so d ln m/d ln V is 0.34.", "A slope of under 1 eV in the volume is within the method's error, so even its sign is unsure.", "The remaining notes are on the crystal's structure and ground state.", "Without a U, the gap in r²SCAN of a compound with moments on an open d shell can be several times too narrow."]}, "run_times": {"this_property": ["r²SCAN relaxation in a fixed cell, 5 runs (30 atoms, 64 k-points, spin-polarised): from 32 s (2 steps) to 49 s (3 steps) on 16 vCPUs (AMD EPYC), summing to 3.4 min.", "r²SCAN single point with band energies, 3 runs (30 atoms, 64 k-points, bands at 21 k-points, spin-polarised): 36 to 72 s each on 16 vCPUs, summing to 2.4 min.", "Together these used 93 vCPU-minutes."]}}